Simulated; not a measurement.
{"series": "Ni adatoms at a close-packed step of metals' fcc (100) faces", "what_changes": "the substrate's metal", "about": "These values are gathered from the members' own records, and the series may have further members that aren't given here. A pair of members is compared in the methods that have both. The methods disagree on it if two put it in opposite orders, each by more than any stated margin, and it's otherwise too close to tell if one is within that margin. Signs are counted likewise. A percentage is null where the mean size is within the margin. Agreement between methods doesn't show that they're right.", "quantities": [{"quantity": "adsorption energy at the step's foot, in eV", "methods_and_checks": ["Plane-wave PAW in the DFT code. Sites and paths were searched on a learned potential that was corrected to each member's first method, and were converged in every semilocal one, while any hybrid's values are single points. The steps lie only four to six rows apart, and wider terraces weren't tried. That, the slab's thinness and its k-mesh can each move a small value by a large part of itself. An adsorption energy is from the clean slab and the free atom, and is negative where the atom binds. Against 26 measured adsorption energies of metal atoms, nearly all on metals, r²SCAN+rVV10's median error is 26% (0.53 eV; always guessing the measured median gives 15%), and it binds too strongly in 21. That misses our mark of 10%."], "members": [{"member": "Al(100)", "note": "Its own record lists a doubt, and the adatom is only metastable on the surface.", "r²SCAN+rVV10": -5.102, "PBEsol": -5.894, "RPBE": -4.65}, {"member": "fcc Co(100)", "RPBE": -3.97, "r²SCAN+rVV10": -4.493}, {"member": "Ni(100)", "RPBE": -3.874, "r²SCAN+rVV10": -4.54}, {"member": "Cu(100)", "r²SCAN+rVV10": -3.916, "PBEsol": -4.596, "RPBE": -3.349}, {"member": "Rh(100)", "note": "Its own record lists a doubt.", "PBEsol": -5.332, "r²SCAN+rVV10": -4.81, "RPBE": -4.045}, {"member": "Pd(100)", "note": "Its own record lists a doubt.", "PBEsol": -4.897, "r²SCAN+rVV10": -4.572, "RPBE": -3.689}, {"member": "Ag(100)", "note": "Its own record lists a doubt, and the adatom is only metastable on the surface.", "r²SCAN+rVV10": -3.281, "PBEsol": -3.921, "RPBE": -2.654}, {"member": "Ir(100)", "note": "Its own record lists a doubt.", "r²SCAN+rVV10": -5.246, "PBEsol": -5.78, "RPBE": -4.461}, {"member": "Pt(100)", "note": "Its own record lists a doubt.", "r²SCAN+rVV10": -4.971, "PBEsol": -5.272, "RPBE": -4.032}, {"member": "Au(100)", "r²SCAN+rVV10": -3.849, "PBEsol": -4.375, "RPBE": -3.109}], "agreement": {"margin": 0.02, "all methods": {"on_each_member's_sign": {"agree": 10, "disagree": 0}, "on_each_pair's_order": {"agree": 40, "disagree": 5}}, "RPBE against r²SCAN+rVV10": {"on_each_member's_sign": {"agree": 10, "disagree": 0}, "on_each_pair's_order": {"agree": 40, "disagree": 4, "too_close_to_tell": 1}, "mean_difference": 0.695, "mean_absolute_difference_as_percent_of_the_mean_size": 15.5, "mean_absolute_difference_in_changes_between_members_as_percent_of_their_mean_size": 25.9}, "PBEsol against r²SCAN+rVV10": {"on_each_member's_sign": {"agree": 8, "disagree": 0}, "on_each_pair's_order": {"agree": 26, "disagree": 2}, "mean_difference": -0.54, "mean_absolute_difference_as_percent_of_the_mean_size": 12.1, "mean_absolute_difference_in_changes_between_members_as_percent_of_their_mean_size": 23.8}}}, {"quantity": "barrier for hopping along the step's foot, in eV", "methods_and_checks": ["Plane-wave PAW in the DFT code. Sites and paths were searched on a learned potential that was corrected to each member's first method, and were converged in every semilocal one, while any hybrid's values are single points. The steps lie only four to six rows apart, and wider terraces weren't tried. That, the slab's thinness and its k-mesh can each move a small value by a large part of itself. A barrier for hopping is the highest saddle on the lowest route that was found from the adatom's lowest site to a copy of it, less that site's energy. Against 5 measured barriers along steps, r²SCAN+rVV10's median error is 35% (0.27 eV), and against 10 measured Ehrlich–Schwoebel barriers it is 0.15 eV (120% of their mean size), with 0.68 eV the worst. PBEsol's are 39% and 136%, and RPBE's 30% and 98%. Always guessing the median measured value would err by 18% and 0.05 eV (44%), so both miss our marks. It was noticed afterwards that one measured descent probably counts from a trap at the step's brink. Counted so, r²SCAN+rVV10's median error falls to 0.10 eV (85%), which still misses. Real steps have kinks, at which descent can be easier."], "members": [{"member": "fcc Co(100)", "RPBE": 0.301, "r²SCAN+rVV10": 0.349}, {"member": "Ni(100)", "RPBE": 0.404, "r²SCAN+rVV10": 0.515}, {"member": "Cu(100)", "r²SCAN+rVV10": 0.422, "PBEsol": 0.491, "RPBE": 0.422}, {"member": "Rh(100)", "note": "Its own record lists a doubt.", "PBEsol": 0.707, "r²SCAN+rVV10": 0.675, "RPBE": 0.595}, {"member": "Pd(100)", "note": "Its own record lists a doubt.", "PBEsol": 0.653, "r²SCAN+rVV10": 0.575, "RPBE": 0.538}, {"member": "Ag(100)", "note": "Its own record lists a doubt, and the adatom is only metastable on the surface.", "r²SCAN+rVV10": 0.454, "PBEsol": 0.585, "RPBE": 0.466}, {"member": "Ir(100)", "note": "Its own record lists a doubt.", "r²SCAN+rVV10": 0.798, "PBEsol": 0.835, "RPBE": 0.706}, {"member": "Pt(100)", "note": "Its own record lists a doubt.", "r²SCAN+rVV10": 0.656, "PBEsol": 0.757, "RPBE": 0.623}, {"member": "Au(100)", "r²SCAN+rVV10": 0.604, "PBEsol": 0.712, "RPBE": 0.565}], "agreement": {"margin": 0.02, "r²SCAN+rVV10 against RPBE": {"on_each_member's_sign": {"agree": 9, "disagree": 0}, "on_each_pair's_order": {"agree": 33, "disagree": 1, "too_close_to_tell": 2}, "mean_difference": 0.0476, "mean_absolute_difference_as_percent_of_the_mean_size": 9.8, "mean_absolute_difference_in_changes_between_members_as_percent_of_their_mean_size": 32.1}, "PBEsol against RPBE": {"on_each_member's_sign": {"agree": 7, "disagree": 0}, "on_each_pair's_order": {"agree": 20, "disagree": 0, "too_close_to_tell": 1}, "mean_difference": 0.118, "mean_absolute_difference_as_percent_of_the_mean_size": 21.1, "mean_absolute_difference_in_changes_between_members_as_percent_of_their_mean_size": 23.9}}}, {"quantity": "Ehrlich–Schwoebel barrier, by a hop, in eV", "methods_and_checks": ["Plane-wave PAW in the DFT code. Sites and paths were searched on a learned potential that was corrected to each member's first method, and were converged in every semilocal one, while any hybrid's values are single points. The steps lie only four to six rows apart, and wider terraces weren't tried. That, the slab's thinness and its k-mesh can each move a small value by a large part of itself. An Ehrlich–Schwoebel barrier is the descent's saddle less that of the terrace's hop. Against 5 measured barriers along steps, r²SCAN+rVV10's median error is 35% (0.27 eV), and against 10 measured Ehrlich–Schwoebel barriers it is 0.15 eV (120% of their mean size), with 0.68 eV the worst. PBEsol's are 39% and 136%, and RPBE's 30% and 98%. Always guessing the median measured value would err by 18% and 0.05 eV (44%), so both miss our marks. It was noticed afterwards that one measured descent probably counts from a trap at the step's brink. Counted so, r²SCAN+rVV10's median error falls to 0.10 eV (85%), which still misses. Real steps have kinks, at which descent can be easier."], "members": [{"member": "fcc Co(100)", "RPBE": 0.3, "r²SCAN+rVV10": 0.202}, {"member": "Ni(100)", "RPBE": 0.268, "r²SCAN+rVV10": 0.57}, {"member": "Cu(100)", "r²SCAN+rVV10": 0.358, "PBEsol": 0.474, "RPBE": 0.331}, {"member": "Rh(100)", "note": "Its own record lists a doubt.", "PBEsol": 0.338, "r²SCAN+rVV10": 0.405, "RPBE": 0.258}, {"member": "Pd(100)", "note": "Its own record lists a doubt.", "PBEsol": 0.282, "r²SCAN+rVV10": 0.364, "RPBE": 0.225}, {"member": "Ag(100)", "note": "Its own record lists a doubt, and the adatom is only metastable on the surface.", "r²SCAN+rVV10": 0.232, "PBEsol": 0.303, "RPBE": 0.128}, {"member": "Ir(100)", "note": "Its own record lists a doubt.", "r²SCAN+rVV10": 0.312, "PBEsol": 0.243, "RPBE": 0.181}, {"member": "Pt(100)", "note": "Its own record lists a doubt.", "r²SCAN+rVV10": 0.173, "PBEsol": 0.139, "RPBE": 0.071}, {"member": "Au(100)", "r²SCAN+rVV10": 0.176, "PBEsol": 0.193, "RPBE": 0.094}], "agreement": {"margin": 0.02, "r²SCAN+rVV10 against RPBE": {"on_each_member's_sign": {"agree": 9, "disagree": 0}, "on_each_pair's_order": {"agree": 26, "disagree": 7, "too_close_to_tell": 3}, "mean_difference": 0.104, "mean_absolute_difference_as_percent_of_the_mean_size": 61.0, "mean_absolute_difference_in_changes_between_members_as_percent_of_their_mean_size": 104.4}, "PBEsol against RPBE": {"on_each_member's_sign": {"agree": 7, "disagree": 0}, "on_each_pair's_order": {"agree": 19, "disagree": 2}, "mean_difference": 0.0977, "mean_absolute_difference_as_percent_of_the_mean_size": 53.1, "mean_absolute_difference_in_changes_between_members_as_percent_of_their_mean_size": 45.4}}}, {"quantity": "Ehrlich–Schwoebel barrier, by exchange, in eV", "methods_and_checks": ["Plane-wave PAW in the DFT code. Sites and paths were searched on a learned potential that was corrected to each member's first method, and were converged in every semilocal one, while any hybrid's values are single points. The steps lie only four to six rows apart, and wider terraces weren't tried. That, the slab's thinness and its k-mesh can each move a small value by a large part of itself. An Ehrlich–Schwoebel barrier is the descent's saddle less that of the terrace's hop. Against 5 measured barriers along steps, r²SCAN+rVV10's median error is 35% (0.27 eV), and against 10 measured Ehrlich–Schwoebel barriers it is 0.15 eV (120% of their mean size), with 0.68 eV the worst. PBEsol's are 39% and 136%, and RPBE's 30% and 98%. Always guessing the median measured value would err by 18% and 0.05 eV (44%), so both miss our marks. It was noticed afterwards that one measured descent probably counts from a trap at the step's brink. Counted so, r²SCAN+rVV10's median error falls to 0.10 eV (85%), which still misses. Real steps have kinks, at which descent can be easier."], "members": [{"member": "fcc Co(100)", "RPBE": 0.194, "r²SCAN+rVV10": 0.053}, {"member": "Ni(100)", "RPBE": 0.113, "r²SCAN+rVV10": 0.242}, {"member": "Cu(100)", "r²SCAN+rVV10": -0.078, "PBEsol": -0.299, "RPBE": -0.248}, {"member": "Rh(100)", "note": "Its own record lists a doubt.", "PBEsol": 0.315, "r²SCAN+rVV10": 0.332, "RPBE": 0.325}, {"member": "Pd(100)", "note": "Its own record lists a doubt.", "PBEsol": -0.36, "r²SCAN+rVV10": -0.232, "RPBE": -0.306}, {"member": "Ag(100)", "note": "Its own record lists a doubt, and the adatom is only metastable on the surface.", "r²SCAN+rVV10": -0.329, "PBEsol": -0.596, "RPBE": -0.506}, {"member": "Ir(100)", "note": "Its own record lists a doubt.", "r²SCAN+rVV10": 0.799, "PBEsol": 0.806, "RPBE": 0.764}, {"member": "Pt(100)", "note": "Its own record lists a doubt.", "r²SCAN+rVV10": 0.016, "PBEsol": 0.037, "RPBE": -0.051}, {"member": "Au(100)", "r²SCAN+rVV10": -0.595, "PBEsol": -0.815, "RPBE": -0.806}], "agreement": {"margin": 0.02, "r²SCAN+rVV10 against RPBE": {"on_each_member's_sign": {"agree": 8, "disagree": 0, "too_close_to_tell": 1}, "on_each_pair's_order": {"agree": 35, "disagree": 1}, "mean_difference": 0.081, "mean_absolute_difference_as_percent_of_the_mean_size": 30.5, "mean_absolute_difference_in_changes_between_members_as_percent_of_their_mean_size": 22.2}, "PBEsol against RPBE": {"on_each_member's_sign": {"agree": 6, "disagree": 1}, "on_each_pair's_order": {"agree": 21, "disagree": 0}, "mean_difference": -0.012, "mean_absolute_difference_as_percent_of_the_mean_size": 11.4, "mean_absolute_difference_in_changes_between_members_as_percent_of_their_mean_size": 11.6}}}, {"quantity": "energy at the step's foot, from the terrace, in eV", "methods_and_checks": ["Plane-wave PAW in the DFT code. Sites and paths were searched on a learned potential that was corrected to each member's first method, and were converged in every semilocal one, while any hybrid's values are single points. The steps lie only four to six rows apart, and wider terraces weren't tried. That, the slab's thinness and its k-mesh can each move a small value by a large part of itself. It is negative where the step's foot binds the adatom more strongly than the terrace does. It wasn't checked against measurements."], "members": [{"member": "fcc Co(100)", "RPBE": -0.367, "r²SCAN+rVV10": -0.652}, {"member": "Ni(100)", "RPBE": -0.352, "r²SCAN+rVV10": -0.385}, {"member": "Cu(100)", "r²SCAN+rVV10": -0.506, "PBEsol": -0.531, "RPBE": -0.4}, {"member": "Rh(100)", "note": "Its own record lists a doubt.", "PBEsol": -0.427, "r²SCAN+rVV10": -0.389, "RPBE": -0.312}, {"member": "Pd(100)", "note": "Its own record lists a doubt.", "PBEsol": -0.385, "r²SCAN+rVV10": -0.376, "RPBE": -0.3}, {"member": "Ag(100)", "note": "Its own record lists a doubt, and the adatom is only metastable on the surface.", "r²SCAN+rVV10": -0.337, "PBEsol": -0.382, "RPBE": -0.263}, {"member": "Ir(100)", "note": "Its own record lists a doubt.", "r²SCAN+rVV10": -0.323, "PBEsol": -0.366, "RPBE": -0.243}, {"member": "Pt(100)", "note": "Its own record lists a doubt.", "r²SCAN+rVV10": -0.219, "PBEsol": -0.172, "RPBE": -0.115}, {"member": "Au(100)", "r²SCAN+rVV10": -0.193, "PBEsol": -0.208, "RPBE": -0.13}], "agreement": {"margin": 0.02, "r²SCAN+rVV10 against RPBE": {"on_each_member's_sign": {"agree": 9, "disagree": 0}, "on_each_pair's_order": {"agree": 29, "disagree": 1, "too_close_to_tell": 6}, "mean_difference": -0.0998, "mean_absolute_difference_as_percent_of_the_mean_size": 36.2, "mean_absolute_difference_in_changes_between_members_as_percent_of_their_mean_size": 56.7}, "PBEsol against RPBE": {"on_each_member's_sign": {"agree": 7, "disagree": 0}, "on_each_pair's_order": {"agree": 16, "disagree": 0, "too_close_to_tell": 5}, "mean_difference": -0.101, "mean_absolute_difference_as_percent_of_the_mean_size": 40.2, "mean_absolute_difference_in_changes_between_members_as_percent_of_their_mean_size": 27.1}}}]}